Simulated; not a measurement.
{"formula": "MgNi7B3", "space_group": "I4_1/amd", "property": "Bader charges", "method": {"name": "r²SCAN, with Bader's analysis of the density", "program": "our DFT code", "known_error": "In our tests on over 100 crystals, our DFT code's and VASP's mean charges of an element differed by 0.01 e in the median, and by about 0.3 e at most, in perchlorates, where our DFT code's match a calculation with all the electrons."}, "notes": ["Sites are numbered by element in the order of the structure's list, and are given only where an element's atoms differ by 0.05 e or more.", "A Bader charge is not an oxidation state: in a salt it's usually smaller, and in an alloy it also counts how the atoms share the space.", "Our own script averages the atoms' charges, and gives any maximum of the density on a bond between two like atoms of a non-metal or metalloid to those atoms.", "Electrons between the atoms, as in an electride, count as an atom's unless the density has a maximum there."], "structure": {"origin_choice": 2, "cell": {"a": 7.407, "c": 15.341}, "sites": [["Mg", "8e", 0, 0.25, 0.1612], ["Ni", "8c", 0, 0, 0], ["Ni", "16g", 0.1899, 0.4399, 0.875], ["Ni", "16h", 0, 0.0382, 0.726], ["Ni", "16h", 0, 0.0853, 0.4313], ["B", "8e", 0, 0.25, 0.8159], ["B", "16f", 0.2904, 0, 0]], "relaxed_in": "r²SCAN", "starting_structure": "a calculated one from the Open Quantum Materials Database"}, "values": {"mean_charges_e": {"Mg": 1.63, "Ni": -0.1, "B": -0.31}, "charges_of_unlike_sites_e": {"Ni1": -0.01, "Ni2": 0.01, "Ni3": -0.13, "Ni4": -0.23}, "mean_basin_volumes_Å3": {"Mg": 5.1, "Ni": 11.1, "B": 7.5}}, "ground_state": {"method": "r²SCAN", "program": "our DFT code", "energy_above_hull_meV_per_atom": 0, "magnetic_order": "none"}, "run_times": {"this_property": ["Our DFT code, r²SCAN single point with Bader charges (44 atoms, 200 k-points): 70 s on 16 vCPUs (AMD EPYC)."]}}